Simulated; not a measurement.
{"formula": "Yb2SI2", "space_group": "R-3m", "property": "band gap", "method": {"name": "HSE06, without phonons or spin–orbit coupling, but for the values that name the coupling", "program": "dft", "known_error": "In our tests on two compounds of divalent ytterbium, HSE06's gap without spin–orbit coupling was 0.3 and 0.85 eV narrower than the measured one."}, "notes": ["The change that spin–orbit coupling makes to the gap is from HSE06 made self-consistent with it.", "HSE06 puts ytterbium's filled 4f levels too high, so a gap that starts from them is too narrow, and far too narrow with the coupling.", "Coordinates of k are in the reciprocal axes of the conventional cell.", "The remaining notes are on the crystal's structure and ground state.", "r²SCAN binds trivalent Yb too weakly, by about 0.6 eV for each Yb atom beyond its usual error, and divalent YbCl₂ by 0.4, in our tests against measurement.", "r²SCAN puts ytterbium's filled 4f states too high, so the real gap may be much wider than r²SCAN's."], "structure": {"cell": {"a": 4.136, "c": 30.989}, "sites": [["Yb", "6c", 0, 0, 0.3823], ["S", "3a", 0, 0, 0], ["I", "6c", 0, 0, 0.2224]], "relaxed_in": "r²SCAN+rVV10", "starting_structure": "a calculated one from the Alexandria database"}, "values": {"band_gap_eV": 1.76, "gap_type": "indirect", "valence_top_at": "Γ", "conduction_bottom_at": "zone-boundary point k = (0.5, 0, 0.5)", "least_direct_gap_eV": 1.92, "least_direct_gap_at": "zone-boundary point k = (0.5, 0, 0.5)", "band_gap_with_spin_orbit_eV": 1.24, "least_direct_gap_with_spin_orbit_eV": 1.34}, "ground_state": {"method": "r²SCAN+rVV10", "program": "dft", "energy_above_hull_meV_per_atom": 44, "band_gap_eV": 0.12, "band_gap_with_spin_orbit_eV": 0.0, "magnetic_order": "none"}, "notes_on_the_results": {"notes": ["The remaining notes are on the crystal's structure and ground state.", "Spin–orbit coupling takes the ground state's density of states at the Fermi level from 0.00 to 4.45 per eV per atom."]}, "run_times": {"this_property": ["HSE06 single point with band energies (5 atoms, 100 k-points, bands at 2 k-points): 51 s on 16 vCPUs (Intel Xeon).", "HSE06+SOC single point with band energies (5 atoms, 100 k-points, bands at 1 k-point): 5.0 min on 16 vCPUs (Intel Xeon).", "Together these used 94 vCPU-minutes."]}}